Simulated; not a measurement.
{"material": "amorphous Si₁₃Se₆₈S₁₉", "family": "selector and phase-change alloys", "design": {"base": "Se", "second": "Si", "second_percent": 13, "third": "S", "third_percent": 19, "fourth": null, "fourth_percent": 0}, "nominal_atomic_percent": {"S": 19.0, "Se": 68.0, "Si": 13.0}, "method": "One cell of this glass, which learned potentials quenched from the melt and DFT then relaxed. One cell's values scatter about the glass's. The melts were cooled under a load, which was chosen to bring six trial glasses near their measured densities. So fast a quench leaves more disorder than a real glass has, and the composition may really crystallise or unmix. VASP then calculated the cells in r²SCAN+rVV10 at one k-point, without spin. A cell counts as relaxed if no force is over 0.15 eV/Å. A learned potential proposes how the ions follow a strain or a field, and directions in which it slides are pinned. That can leave one cell's modulus a fifth too high. The moduli are Voigt's averages, an upper bound. Neighbours are counted within 0.4 Å of the sum of their covalent radii but not across four-membered rings, and their means are over the atoms. The mean bond length averages each kind of bond's median. The formation energy is from the elements' crystals and molecules, whose runs had their own cutoff and k-meshes, with no correction. The electrons' responses are plain r²SCAN's. The spectrum is of independent electrons on a finer mesh, with the empty bands raised by HSE06's shift. Tauc's line is fitted where α is 100,000 to 400,000 per cm. The index is at 1550 nm, from that spectrum alone. The index leaves out the defects' absorption, below the Tauc gap or under 0.25 eV in r²SCAN. A nearly gapless cell's index can be a fifth from the others'.", "check_against_measurements": {"summary": "Against measurements on chalcogenide films and glasses, this method's mean error, and its root-mean-square error in a change, were: density 3% low and 4% (32 cases, and 1 with no value); Young's modulus 14% low and 20% (32 cases); index 7% high and 11% (18 cases); dielectric constant κ 4% high and 24% (8 cases, and 2 with no value); Tauc gap 22% low and 29% (27 cases). Over amorphous materials of all sorts, they were 1% high and 2% for 50 bond lengths, and 1% high and 13% for 53 coordination numbers. Between like materials the Tauc gap did no better than predicting no change. There were too few cases to judge dielectric constant κ. No formation energy or thermal conductivity was compared.", "properties": {"density": {"bar": "met", "least_change_taken_as_resolved": "10%"}, "Young's modulus": {"bar": "missed, with an error in a change of 20%, against a bar of 13% and 44% for predicting no change", "least_change_taken_as_resolved": "22%"}, "refractive index": {"bar": "missed, with an error in a change of 11%, against a bar of 3.5% and 22% for predicting no change", "least_change_taken_as_resolved": "13%"}, "mean bond length": {"bar": "missed, with an error in a change of 2.7% among films, against a bar of 2% and 22% for predicting no change", "least_change_taken_as_resolved": "4%"}, "mean coordination number": {"bar": "missed, with an error in a change of 13% (15% among films), against a bar of 10% and 69% for predicting no change", "least_change_taken_as_resolved": "17%"}}, "failed": {"Tauc gap, between like materials": "an error in a change of 29%, against a bar of 9% and 24% for predicting no change"}}, "atoms_in_the_cell": {"S": 19, "Se": 68, "Si": 13}, "density_g_per_cm3": 3.572, "youngs_modulus_gpa": 12.655, "mean_coordination": 2.26, "mean_bond_length_angstrom": 2.278, "formation_energy_ev_per_atom": -0.139, "static_dielectric_constant": 6.896, "refractive_index": 2.369, "tauc_gap_ev": 1.536, "bulk_modulus_gpa": 10.386, "shear_modulus_gpa": 4.879, "electronic_dielectric_constant": 5.703, "hse06_gap_between_levels_at_gamma_ev": 2.008, "failures": [], "structure_from_the_learned_potential": {"cubic_cell_side_angstrom": 14.483, "positions_angstrom": {"S": [[10.758, 5.176, 4.431], [11.644, 12.356, 3.998], [0.825, 1.815, 13.686], [11.469, 11.643, 7.874], [4.52, 12.889, 7.603], [12.77, 4.169, 12.908], [1.005, 0.764, 2.374], [5.171, 4.642, 4.45], [11.036, 8.256, 6.353], [12.287, 1.05, 3.712], [5.283, 5.059, 6.388], [13.558, 13.87, 6.584], [1.625, 4.061, 5.982], [13.391, 13.625, 14.384], [14.309, 11.176, 11.95], [10.804, 10.956, 13.489], [13.135, 4.066, 1.963], [1.649, 12.113, 9.123], [3.559, 9.154, 7.503]], "Se": [[2.561, 1.027, 9.352], [7.024, 3.062, 14.412], [14.437, 9.512, 6.802], [4.771, 12.939, 11.087], [6.537, 6.357, 1.029], [4.361, 1.943, 10.715], [9.947, 9.423, 0.379], [8.865, 0.137, 2.728], [0.212, 12.93, 10.617], [13.812, 9.371, 9.062], [9.81, 0.065, 6.245], [4.003, 0.572, 4.791], [6.682, 2.823, 4.214], [8.272, 13.054, 9.174], [12.503, 7.631, 2.951], [9.967, 3.184, 11.153], [5.109, 7.986, 1.689], [7.607, 7.342, 7.21], [9.324, 3.589, 8.85], [6.442, 3.44, 12.079], [14.115, 2.18, 8.254], [6.544, 11.306, 0.145], [1.677, 6.307, 3.167], [8.457, 8.231, 13.569], [5.986, 10.114, 9.298], [11.581, 0.435, 9.407], [4.188, 0.344, 12.405], [7.054, 6.949, 10.792], [9.593, 9.486, 9.646], [5.394, 8.49, 4.084], [8.809, 8.179, 3.808], [1.752, 8.033, 6.829], [9.446, 2.303, 2.028], [3.172, 9.364, 11.338], [0.401, 3.995, 9.404], [3.206, 4.398, 12.614], [13.625, 6.176, 13.303], [11.964, 7.584, 12.397], [4.736, 13.814, 2.881], [2.696, 6.493, 13.716], [13.944, 10.072, 0.613], [0.291, 5.469, 4.867], [4.308, 10.484, 4.078], [6.055, 12.194, 3.824], [11.722, 6.564, 10.313], [10.224, 5.399, 0.831], [8.343, 10.913, 6.249], [1.693, 7.589, 11.918], [2.965, 13.403, 6.034], [4.926, 3.028, 7.318], [5.006, 6.447, 9.678], [7.788, 13.026, 13.548], [2.237, 4.726, 7.945], [0.768, 13.337, 3.501], [8.098, 1.864, 11.477], [10.043, 13.565, 10.632], [2.183, 12.78, 14.428], [7.098, 2.501, 6.485], [11.17, 4.566, 7.867], [5.472, 4.13, 1.233], [1.688, 8.698, 3.421], [9.955, 12.784, 14.385], [2.797, 2.871, 14.307], [13.755, 7.024, 9.279], [1.652, 9.271, 1.168], [6.52, 9.632, 13.06], [10.811, 1.831, 0.084], [12.514, 3.049, 6.695]], "Si": [[3.357, 13.383, 9.319], [4.247, 8.635, 9.466], [11.811, 3.851, 0.286], [9.398, 11.294, 8.239], [11.59, 13.723, 7.453], [10.82, 7.33, 4.457], [10.624, 14.25, 4.154], [11.715, 5.528, 2.558], [8.951, 8.733, 6.014], [0.137, 11.917, 13.913], [7.6, 8.5, 9.186], [0.786, 0.056, 0.371], [13.204, 13.76, 4.462]]}}, "structure_relaxed_by_dft": {"cubic_cell_side_angstrom": 14.341, "positions_angstrom": {"S": [[10.645, 5.07, 4.32], [11.559, 12.256, 3.962], [0.814, 1.709, 13.371], [11.41, 11.521, 7.775], [4.527, 12.824, 7.496], [12.894, 4.236, 12.74], [1.043, 0.711, 2.23], [5.198, 4.736, 4.463], [10.943, 8.13, 6.296], [12.254, 1.078, 3.654], [5.214, 4.99, 6.427], [13.54, 13.752, 6.514], [1.625, 3.994, 6.053], [13.23, 13.438, 14.127], [14.092, 10.921, 11.741], [10.636, 10.921, 13.424], [13.135, 4.027, 1.908], [1.632, 11.879, 8.94], [3.544, 9.055, 7.421]], "Se": [[2.427, 0.944, 9.303], [6.86, 3.017, 14.334], [14.272, 9.324, 6.65], [4.724, 12.737, 10.976], [6.431, 6.308, 1.061], [4.273, 1.876, 10.561], [9.735, 9.346, 0.409], [8.796, 0.228, 2.73], [0.097, 12.641, 10.351], [13.613, 9.228, 8.913], [9.813, 0.162, 6.228], [4.049, 0.63, 4.694], [6.626, 2.906, 4.113], [8.233, 12.944, 9.147], [12.421, 7.552, 2.914], [9.926, 3.192, 11.138], [4.995, 7.945, 1.719], [7.528, 7.222, 7.156], [9.112, 3.414, 8.844], [6.365, 3.372, 11.97], [13.743, 2.378, 8.283], [6.452, 11.175, 0.26], [1.729, 6.289, 3.311], [8.342, 8.182, 13.364], [5.962, 10.038, 9.208], [11.492, 0.432, 9.394], [4.19, 0.312, 12.288], [6.994, 6.859, 10.74], [9.552, 9.379, 9.557], [5.322, 8.454, 4.1], [8.694, 8.064, 3.763], [1.769, 7.892, 6.72], [9.452, 2.346, 1.941], [3.148, 9.314, 11.275], [0.422, 4.027, 9.507], [3.19, 4.329, 12.426], [13.378, 6.336, 13.228], [11.575, 7.48, 12.211], [4.751, 13.755, 2.774], [2.592, 6.384, 13.54], [13.724, 9.856, 0.554], [0.275, 5.394, 4.943], [4.409, 10.538, 4.131], [6.16, 12.204, 3.743], [11.501, 6.362, 10.149], [10.211, 5.307, 0.731], [8.253, 10.801, 6.195], [1.591, 7.598, 11.81], [2.977, 13.292, 5.923], [4.922, 2.878, 7.205], [4.947, 6.378, 9.61], [7.647, 12.96, 13.547], [2.287, 4.639, 8.02], [0.837, 13.175, 3.4], [8.081, 1.827, 11.505], [10.04, 13.322, 10.597], [2.142, 12.511, 14.191], [7.088, 2.425, 6.332], [10.655, 4.682, 7.722], [5.307, 4.112, 1.274], [1.65, 8.672, 3.428], [9.81, 12.711, 0.049], [2.673, 2.827, 14.128], [13.585, 6.89, 9.177], [1.575, 9.072, 1.131], [6.374, 9.595, 12.958], [10.815, 1.793, 0.013], [12.349, 3.382, 6.669]], "Si": [[3.302, 13.198, 9.21], [4.207, 8.576, 9.399], [11.852, 3.81, 0.206], [9.339, 11.196, 8.168], [11.576, 13.6, 7.397], [10.72, 7.223, 4.39], [10.581, 14.167, 4.114], [11.67, 5.441, 2.488], [8.868, 8.621, 5.963], [0.075, 11.695, 13.693], [7.542, 8.399, 9.119], [0.776, 14.309, 0.237], [13.147, 13.635, 4.395]]}}, "run_times": ["melt and quench on a learned NEP in LAMMPS, and an anneal on PET-MAD-S 1.6, 6 runs (100 atoms): 1,001 to 1,300 s each on 4 vCPUs (AMD EPYC).", "r²SCAN+rVV10 relaxation in VASP, 6 runs (100 atoms): 644 to 3,595 s each on 16 vCPUs (AMD EPYC, Intel Xeon).", "r²SCAN response to a field in VASP, 4 runs (100 atoms): 1,930 to 2,475 s each on 16 vCPUs (AMD EPYC).", "r²SCAN+rVV10 force constants in VASP, 4 runs (100 atoms): 571 to 1,248 s each on 16 vCPUs (AMD EPYC, Intel Xeon).", "r²SCAN+rVV10 elastic constants in VASP, 6 runs (100 atoms): 1,049 to 1,525 s each on 16 vCPUs (AMD EPYC).", "HSE06 levels in VASP, 4 runs (100 atoms): 185 to 343 s each on 16 vCPUs (AMD EPYC).", "r²SCAN optical spectrum in VASP, 4 runs (100 atoms): 672 to 1,156 s each on 16 vCPUs (AMD EPYC)."]}